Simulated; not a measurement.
{"formula": "YPd4Au3", "space_group": "Pmma", "property": "relaxed structure and formation energy", "method": {"name": "r²SCAN", "program": "dft", "known_error": "On alloys and other crystals with few anions or none in our tests, it missed measured formation enthalpies by 0.05 eV per atom and volumes by 1.5% on average. Its competing phases and elements may have used any of our builds. Put on one zero, their energies agreed within 0.13 meV per atom in nine of ten, but about one magnetic run in fifty ended in another state."}, "notes": ["A learned potential took the relaxation's first steps, and DFT finished it. No distortion of lower symmetry was looked for, except any that an order of spins or orbitals brings, so the crystal may be unstable against one.", "The values with spin–orbit coupling rest on a further run, with no atom moved. All the others leave it out.", "The hull is built from a list of measured and predicted phases of these elements, in the same method. Most of those were relaxed by a learned potential and then loosely by DFT, which in a few left the potential's cell as it was.", "In our tests the cohesive energies of 22 transition metals missed by 0.4 eV per atom on average, and a compound carries its elements' errors in proportion.", "The states at the Fermi level are averaged over about 0.1 eV.", "A label such as Pd1 counts that element's sites, in the structure's order.", "The formation energy is relative to hcp Y (ferromagnetic in r²SCAN, unlike the real metal; the moments lower that metal by about 40 meV per Y atom), fcc Pd (ferromagnetic in r²SCAN, unlike the real metal; the moments lower that metal by about 10 meV per Pd atom) and fcc Au.", "Our list of phases has no other structure of this formula, so none was compared."], "values": {"formation_energy_eV_per_atom": -0.496, "energy_above_hull_meV_per_atom": 24, "cohesive_energy_eV_per_atom": 4.34, "band_gap_eV": 0.0, "states_at_fermi_level_per_eV_per_atom": 0.31, "unenhanced_sommerfeld_coefficient_mJ_per_K2_per_mol_of_atoms": 0.73, "density_g_per_cm3": 13.42, "volume_Å3_per_atom": 17.1, "magnetic_order": "none", "formation_energy_with_spin_orbit_eV_per_atom": -0.499, "band_gap_with_spin_orbit_eV": 0.0, "states_at_fermi_level_with_spin_orbit_per_eV_per_atom": 0.32, "dimensions_of_bonding": 3, "is_polar": false, "nearest_neighbours_Å": {"Pd–Au": 2.76, "Y–Pd": 2.89}, "neighbours": {"Y": "8 Pd at 2.89 Å and 4 Au (2 at 3.01 and 2 at 3.02 Å) [cuboctahedron]", "Pd1": "6 Au (4 at 2.84 and 2 at 2.85 Å), 2 Y at 2.89 Å and 4 Pd (2 at 2.92, 1 at 2.94 and 1 at 3.08 Å) [cuboctahedron]", "Pd2": "6 Au at 2.76 to 3.05 Å, 4 Pd (1 at 2.87, 2 at 2.92 and 1 at 3.14 Å) and 2 Y at 2.89 Å [anticuboctahedron]", "Au1": "8 Pd (4 at 2.82 and 4 at 2.85 Å), 2 Au at 2.90 Å and 2 Y at 3.01 Å [cuboctahedron]", "Au2": "8 Pd (2 at 2.76, 4 at 2.84 and 2 at 3.05 Å), 2 Au at 3.01 Å and 2 Y at 3.02 Å [anticuboctahedron]", "Au3": "8 Pd (2 at 2.82, 4 at 2.84 and 2 at 2.85 Å) and 4 Au (2 at 2.90 and 2 at 3.01 Å) [anticuboctahedron]"}, "lowest_mixture_of_other_formulas": [{"formula": "YPd3Au2", "space_group": "Cmmm", "share_of_atoms": 0.5, "formation_energy_eV_per_atom": -0.648, "structure_is_from": "Alexandria"}, {"formula": "YPd6Au5", "space_group": "Cmmm", "share_of_atoms": 0.5, "formation_energy_eV_per_atom": -0.391, "structure_is_from": "OQMD"}], "energy_above_that_mixture_meV_per_atom": 24}, "structure": {"cell": {"a": 9.305, "b": 6.015, "c": 4.89}, "sites": [["Y", "2a", 0, 0, 0], ["Pd", "4h", 0, 0.2557, 0.5], ["Pd", "4k", 0.25, 0.2614, 0.1408], ["Au", "2b", 0, 0.5, 0], ["Au", "2e", 0.25, 0, 0.6053], ["Au", "2f", 0.25, 0.5, 0.6449]], "relaxed_in": "r²SCAN", "before_relaxation": {"source": "a calculated one from the Alexandria database", "space_group": "Pmma", "cell": {"a": 9.414, "b": 6.042, "c": 4.947}, "sites": [["Y", "2a", 0, 0, 0], ["Pd", "4h", 0, 0.2549, 0.5], ["Pd", "4k", 0.25, 0.2605, 0.1422], ["Au", "2b", 0, 0.5, 0], ["Au", "2e", 0.25, 0, 0.609], ["Au", "2f", 0.25, 0.5, 0.646]]}}, "notes_on_the_results": {"notes": ["The relaxed crystal is itself among the listed phases, one from Alexandria.", "No lower state came from starting with parallel spins."]}, "run_times": {"relaxation_and_ground_state": ["The learned potential PET-MAD, first guess at the structure, which DFT may not use (16 atoms): 16 s on 4 vCPUs (Intel Xeon).", "r²SCAN single point, 5 runs (16 atoms): from 22 s (36 k-points, spin-polarised) to 62 s (120 k-points, spin-polarised, light settings) on 4 vCPUs, summing to 2.7 min.", "r²SCAN relaxation (16 atoms, 144 k-points, 4 steps): 39 s on 4 vCPUs (Intel Xeon 6975P-C).", "r²SCAN relaxation (16 atoms, 336 k-points, 4 steps): 25 s on 16 vCPUs (AMD EPYC).", "r²SCAN single point with band energies (16 atoms, 180 k-points, bands at 165 k-points): 60 s on 4 vCPUs (Intel Xeon 6975P-C).", "r²SCAN single point with density of states (16 atoms, 90 k-points, 720-point k-mesh for the density of states): 44 s on 4 vCPUs (Intel Xeon Platinum 8488C).", "r²SCAN+SOC single point with density of states (16 atoms, 90 k-points, 720-point k-mesh for the density of states): 1.9 min on 16 vCPUs (Intel Xeon).", "Together these used 58 vCPU-minutes."]}}